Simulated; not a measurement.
{"formula": "GeSiS4", "space_group": "I-4", "property": "effective masses", "method": {"name": "r²SCAN without spin–orbit coupling or phonons, as the bare bands' conductivity masses, averaged over each edge's carriers at 300 K", "program": "The DFT code and BoltzTraP2 26.3.1", "known_error": "In our tests against HSE06 with spin–orbit coupling, r²SCAN's mean masses were 8% off for the electrons of 12 semiconductors and 13% off for the holes of nine, which were mostly too light."}, "notes": ["A carrier's mass is the harmonic mean over directions.", "The distance to the next band is the least at one k-point, among the states within 0.1 eV of the edge.", "Coordinates of k are in the reciprocal axes of the conventional cell.", "The remaining notes are on the crystal's structure and ground state.", "The gap in r²SCAN is typically 20 to 30% too narrow, by our tests."], "structure": {"cell": {"a": 5.62, "c": 8.846}, "sites": [["Ge", "2a", 0, 0, 0], ["Si", "2c", 0, 0.5, 0.25], ["S", "8g", 0.2229, 0.2592, 0.1288]], "relaxed_in": "r²SCAN", "starting_structure": "a calculated one from the Alexandria database"}, "values": {"electron_mass_mₑ": 1.0, "electron_masses_by_direction_mₑ": {"in the ab plane": 1.6, "along c": 0.62}, "electron_density_of_states_mass_mₑ": 1.1, "effective_density_of_conduction_states_at_300_K_per_cm3": 2.9e+19, "conduction_bottom_at": "zone-boundary point k = (0, 0, 1)", "distance_to_the_next_conduction_band_eV": 1.05, "hole_mass_mₑ": 1.6, "hole_masses_by_direction_mₑ": {"in the ab plane": 1.5, "along c": 1.6}, "hole_density_of_states_mass_mₑ": 3.7, "effective_density_of_valence_states_at_300_K_per_cm3": 1.8e+20, "valence_top_at": "near k = (0.65, 0.01, 0)", "distance_to_the_next_valence_band_eV": 0.19}, "ground_state": {"method": "r²SCAN", "program": "dft", "energy_above_hull_meV_per_atom": 9, "magnetic_order": "none"}, "run_times": {"this_property": ["r²SCAN single point with band energies, 3 runs (6 atoms, 4×4×4 k-mesh): from 5 s (bands at 1 k-point) to 10 s (bands at 67 k-points) on 4 vCPUs, summing to 24 s.", "r²SCAN single point with band energies, 3 runs (6 atoms, 4×4×4 k-mesh): from 4 s (bands at 320 k-points) to 21 s (bands at 295 k-points) on 16 vCPUs, summing to 29 s.", "BoltzTraP2, band interpolation and Boltzmann transport (6 atoms, 4 bands, 580 irreducible k-points): 9 s on 4 vCPUs (AMD EPYC).", "Together these used 9.9 vCPU-minutes."]}}